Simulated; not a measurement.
{"formula": "Rb2PbCoF6", "space_group": "C2/m", "property": "Bader charges", "method": {"name": "r²SCAN+U (U = 2.3 eV on Co), with Bader's analysis of the density", "program": "our DFT code", "known_error": "In our tests on over 100 crystals, our DFT code's and VASP's mean charges of an element differed by 0.01 e in the median, and by about 0.3 e at most, in perchlorates, where our DFT code's match a calculation with all the electrons."}, "notes": ["A Bader charge is not an oxidation state: in a salt it's usually smaller, and in an alloy it also counts how the atoms share the space.", "Our own script averages the atoms' charges, and gives any maximum of the density on a bond between two like atoms of a non-metal or metalloid to those atoms.", "The values leave out spin–orbit coupling.", "The remaining notes are on the crystal's structure and ground state.", "In our tests on five chlorides and bromides, the gap in r²SCAN with a U was up to 1.5 eV too narrow. We have tested no fluoride, whose gap may be several eV too narrow.", "With spin–orbit coupling a gap in r²SCAN+U is usually too narrow, so it needn't be nearer the real one than the gap without.", "r²SCAN+U can choose the wrong magnetic order, or give one to a crystal that really has none.", "With a U, an order of the d orbitals can distort a crystal far more than it really does."], "values": {"mean_charges_e": {"Rb": 0.91, "Pb": 1.58, "Co": 1.54, "F": -0.82}, "mean_basin_volumes_Å3": {"Rb": 25.5, "Pb": 20.5, "Co": 9.1, "F": 15.6}}, "structure": {"cell": {"a": 10.807, "b": 6.233, "c": 6.31, "beta": 125.06}, "sites": [["Rb", "4i", 0.2466, 0, 0.7421], ["Pb", "2a", 0, 0, 0], ["Co", "2d", 0, 0.5, 0.5], ["F", "4i", 0.2713, 0, 0.2237], ["F", "8j", 0.0274, 0.2677, 0.3007]], "relaxed_in": "r²SCAN+U (U = 2.3 eV on Co)", "starting_structure": "a calculated one from the Alexandria database"}, "ground_state": {"method": "r²SCAN+U", "program": "our DFT code", "energy_above_hull_meV_per_atom": 25, "magnetic_order": "antiferromagnetic"}, "notes_on_the_results": {"notes": ["The remaining notes are on the crystal's structure and ground state.", "The crystal's relaxation began in space group I4/mmm with 10 atoms in the primitive cell, and didn't keep that symmetry."]}, "run_times": {"this_property": ["Our DFT code, r²SCAN+U single point with Bader charges (20 atoms, 108 k-points, spin-polarised): 25 s on 16 vCPUs (Intel Xeon)."]}}